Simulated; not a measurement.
{"formula": "Sc4CON2", "space_group": "I4/mmm", "property": "optical response and colour of a metal", "method": {"name": "r²SCAN", "program": "dft", "known_error": "In our tests on 21 metals, its reflectance near 633 nm missed the measured one by 4 percentage points in the median, but by 19 to 28 in copper, TiN and AuAl₂, and in an earlier test by 38 in VN."}, "notes": ["The spectrum is that of independent particles, without local fields or spin–orbit coupling. The free electrons' damping isn't calculated, but taken as 0.1 eV. The transitions between bands are smeared by 0.1 eV, and their lifetimes, which would smooth peaks and dips, are left out.", "A reflectance is a flat surface's at normal incidence, and the colour is that of its mirror reflection in daylight. They and ε are means over polarisations. The film is free-standing and has that mean ε, and the sunlight is AM1.5G. The sphere is far smaller than the wavelength, and a value for a range is a mean over photon energy."], "caution": "Some of these results are doubtful; see the notes after them.", "values": {"unscreened_plasma_energy_of_free_electrons_eV": null, "polarisation_of_plasmon_and_onset": "none, as they are those of the mean ε", "lowest_plasmon_eV": null, "interband_onset_eV": null, "reflectance_percent": {"450 nm": 32, "550 nm": 30, "633 nm": 30, "650 nm": 30}, "permittivity_at_633_nm": {"ε1": 8.4, "ε2": 6.2}, "interband_ε2": {"0.5 eV": 5.9, "0.75 eV": 4.9, "1 eV": 6.0, "1.25 eV": 7.1, "1.5 eV": 6.9, "2 eV": 6.2, "3 eV": 7.1, "5 eV": 6.7}, "colour_CIELAB": {"L*": 62, "a*": 0, "b*": -2, "C*": 2}, "sunlight_absorbed_by_an_opaque_piece_percent": 68, "daylight_through_a_10_nm_film_percent": 50, "width_of_hyperbolic_range_eV": 0.0, "absorption_of_a_small_sphere_in_water_um2_per_um3": {"400 to 700 nm": 11, "700 to 1350 nm": 4.2}, "mean_interband_ε2_from_800_to_2500_nm": 6.1}, "structure": {"cell": {"a": 4.522, "c": 9.09}, "sites": [["Sc", "4c", 0, 0.5, 0], ["Sc", "4e", 0, 0, 0.2452], ["C", "2a", 0, 0, 0], ["O", "2b", 0, 0, 0.5], ["N", "4d", 0, 0.5, 0.25]], "relaxed_in": "r²SCAN", "starting_structure": "a calculated one from the Alexandria database"}, "ground_state": {"method": "r²SCAN", "program": "dft", "energy_above_hull_meV_per_atom": 5, "magnetic_order": "none"}, "notes_on_the_results": {"notes": ["In this method it is a semimetal, whose few free carriers depend on how the Fermi level is smeared. Their plasma energy comes out about 0.6 eV (0.5 across c and 0.7 along c), which is too rough to count as a value, and the plasmon gets none either.", "Up to 8 eV, the mean ε₂ of the transitions between bands has local peaks of 7.0 at 1.3 eV, 7.8 at 2.8 eV and 7.7 at 6.3 eV. It is already over 1 at 0.3 eV, the lowest energy that is looked at, so no onset is given.", "At 633 nm, depending on the polarisation, it reflects 31% across c and 28% along c, a contrast of 4 points by the unrounded values.", "The absorption of a small sphere of it in water has no strong, clear peak between 0.5 and 5 eV, but rises to 30 μm² per μm³ by 5 eV. The sphere's plasmon needs ε₁ near −3.5 and a small ε₂.", "The remaining notes are on the crystal's structure and ground state.", "The ground state's bands, in r²SCAN, touch or overlap only slightly, and that functional can close a real gap."]}, "run_times": {"this_property": ["r²SCAN single point with independent-particle optics (8 atoms, 600 k-points, 51 empty bands): 12 min on 4 vCPUs (AMD EPYC)."]}}